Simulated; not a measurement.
{"formula": "SrCa2SnSe4", "space_group": "P2/m", "property": "infrared spectrum", "method": {"name": "r²SCAN+rVV10, from the harmonic vibrations at Γ and the Born charges, with the response to a field in r²SCAN", "program": "dft", "known_error": "In our tests of r²SCAN on 200 measured infrared and Raman lines of 41 crystals, half of the frequencies were within 1.6% and nine in ten within 7%, soft ones worst, but no intensity was compared with a measurement."}, "notes": ["By symmetry, the optical modes are 4Ag + 2Bg, seen in Raman spectra alone; and 5Au + 10Bu, seen in infrared spectra alone.", "Only a few kinds of bond are examined in naming a mode's motion, so it may also stretch others.", "The lines are at their harmonic, transverse frequencies. Stability away from Γ wasn't calculated. Intensities are areas, averaged over directions and for a mole of the formula as it's written. A relative one has the largest as 100, and is null where symmetry forbids the line. Brackets give the direction of the field that is absorbed. Only the main shares of the kinetic energy are given.", "The values leave out spin–orbit coupling.", "The remaining notes are on the crystal's structure and ground state.", "The gap in r²SCAN+rVV10 is typically 20 to 30% too narrow, by our tests."], "structure": {"cell": {"a": 7.366, "b": 4.256, "c": 7.42, "beta": 109.37}, "sites": [["Sr", "1a", 0, 0, 0], ["Ca", "1f", 0, 0.5, 0.5], ["Ca", "1g", 0.5, 0, 0.5], ["Sn", "1e", 0.5, 0.5, 0], ["Se", "2m", 0.2496, 0, 0.7401], ["Se", "2n", 0.2567, 0.5, 0.2617]], "relaxed_in": "r²SCAN+rVV10", "starting_structure": "a calculated one from the Alexandria database"}, "values": {"infrared_active_lines": 15, "strongest_line_cm-1": 171, "its_intensity_km_per_mol": 429, "total_intensity_km_per_mol": 2631, "highest_polar_longitudinal_frequency_cm-1": 251, "lines": [{"frequency_cm-1": 46, "symmetry": "Au (∥ b)", "relative_intensity": 55, "raman_active": false, "kinetic_energy": "Sn 79%, Se 16%"}, {"frequency_cm-1": 63, "symmetry": "Bu (⊥ b)", "relative_intensity": 14, "raman_active": false, "kinetic_energy": "Se 37%, Sn 35%, Sr 23%"}, {"frequency_cm-1": 69, "symmetry": "Au (∥ b)", "relative_intensity": 11, "raman_active": false, "kinetic_energy": "Se 69%, Sr 19%"}, {"frequency_cm-1": 74, "symmetry": "Bu (⊥ b)", "relative_intensity": 42, "raman_active": false, "kinetic_energy": "Sn 59%, Se 29%"}, {"frequency_cm-1": 90, "symmetry": "Bu (⊥ b)", "relative_intensity": 53, "raman_active": false, "kinetic_energy": "Se 37%, Sn 36%, Sr 23%"}, {"frequency_cm-1": 105, "symmetry": "Bu (⊥ b)", "relative_intensity": 25, "raman_active": false, "kinetic_energy": "Se 70%"}, {"frequency_cm-1": 116, "symmetry": "Ag", "relative_intensity": null, "raman_active": true, "kinetic_energy": "Se 100%"}, {"frequency_cm-1": 117, "symmetry": "Bg", "relative_intensity": null, "raman_active": true, "kinetic_energy": "Se 100%"}, {"frequency_cm-1": 126, "symmetry": "Bg", "relative_intensity": null, "raman_active": true, "kinetic_energy": "Se 100%", "motion": "stretches Sr–Se and Ca–Se"}, {"frequency_cm-1": 128, "symmetry": "Au (∥ b)", "relative_intensity": 5, "raman_active": false, "kinetic_energy": "Sr 59%, Ca 25%, Se 16%", "motion": "stretches Sr–Se"}, {"frequency_cm-1": 128, "symmetry": "Ag", "relative_intensity": null, "raman_active": true, "kinetic_energy": "Se 100%", "motion": "stretches Sr–Se and Ca–Se"}, {"frequency_cm-1": 143, "symmetry": "Bu (⊥ b)", "relative_intensity": 48, "raman_active": false, "kinetic_energy": "Ca 34%, Sr 34%, Se 30%", "motion": "stretches Sr–Se and Ca–Se"}, {"frequency_cm-1": 148, "symmetry": "Ag", "relative_intensity": null, "raman_active": true, "kinetic_energy": "Se 100%"}, {"frequency_cm-1": 151, "symmetry": "Bu (⊥ b)", "relative_intensity": 44, "raman_active": false, "kinetic_energy": "Sr 37%, Ca 33%, Se 29%", "motion": "stretches Sr–Se and Ca–Se"}, {"frequency_cm-1": 159, "symmetry": "Ag", "relative_intensity": null, "raman_active": true, "kinetic_energy": "Se 100%", "motion": "stretches Sr–Se and Ca–Se"}, {"frequency_cm-1": 162, "symmetry": "Au (∥ b)", "relative_intensity": 76, "raman_active": false, "kinetic_energy": "Ca 85%, Se 15%", "motion": "stretches Ca–Se"}, {"frequency_cm-1": 171, "symmetry": "Bu (⊥ b)", "relative_intensity": 100, "raman_active": false, "kinetic_energy": "Ca 54%, Se 30%, Sr 15%", "motion": "stretches Ca–Se"}, {"frequency_cm-1": 180, "symmetry": "Bu (⊥ b)", "relative_intensity": 24, "raman_active": false, "kinetic_energy": "Ca 56%, Se 27%, Sr 15%", "motion": "stretches Ca–Se"}, {"frequency_cm-1": 181, "symmetry": "Au (∥ b)", "relative_intensity": 62, "raman_active": false, "kinetic_energy": "Ca 64%, Se 31%", "motion": "stretches Ca–Se"}, {"frequency_cm-1": 212, "symmetry": "Bu (⊥ b)", "relative_intensity": 30, "raman_active": false, "kinetic_energy": "Ca 84%", "motion": "stretches Ca–Se"}, {"frequency_cm-1": 221, "symmetry": "Bu (⊥ b)", "relative_intensity": 25, "raman_active": false, "kinetic_energy": "Ca 83%", "motion": "stretches Ca–Se"}]}, "ground_state": {"method": "r²SCAN+rVV10", "program": "dft", "energy_above_hull_meV_per_atom": 42, "magnetic_order": "none"}, "notes_on_the_results": {"notes": ["The Born charges, as means over directions and each element's atoms, are 2.26 for Sr, 2.50 for Ca, 3.72 for Sn and −2.75 for Se. A line's dipole needn't follow from the mean Born charges, since their principal values run from 1.80 to 2.76 for Sr, from 1.66 to 3.10 for Ca and from −3.42 to −2.16 for Se."]}, "run_times": {"this_property": ["r²SCAN+rVV10 finite-difference Γ-point phonons with their ground state (8 atoms, 80 k-points): 97 s on 16 vCPUs (Intel Xeon).", "r²SCAN DFPT permittivity and Born charges with their ground state (8 atoms, 80 k-points, further k-points of its own for the field's response): 57 s on 16 vCPUs (AMD EPYC).", "Together these used 41 vCPU-minutes."]}}